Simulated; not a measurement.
{"formula": "Be2MnBr6", "space_group": "Ibam", "property": "refractive index and optical absorption", "method": {"name": "r²SCAN+U+rVV10 by independent particles, moved to HSE06's gap, without excitons, local fields, phonons or spin–orbit coupling", "program": "dft", "known_error": "We have no test on magnets, and in our tests on 54 other crystals with direct gaps over 1.2 eV, it missed the refractive index measured below the gap by 3% on average."}, "notes": ["In a magnet one shift for all transitions is crude, and those within an ion's own shell, which colour many such crystals, are missing.", "The onsets share the error of HSE06's gap. We have no test on such salts of divalent manganese, and in our tests on ten ionic halides without moments, to which it gave 4 to 6 eV, HSE06 was 1.1 to 2.6 eV narrower than the measured band gap.", "Coordinates of k are in the reciprocal axes of the conventional cell.", "The remaining notes are on the crystal's structure and ground state.", "In our tests on five chlorides and bromides, the gap in r²SCAN with a U was up to 1.5 eV too narrow.", "r²SCAN+U+rVV10 can choose the wrong magnetic order, or give one to a crystal that really has none."], "values": {"refractive_index_at_long_wavelengths": 1.81, "electronic_permittivity": 3.27, "refractive_index_at_589_nm": 1.84, "refractive_index_at_589_nm_by_polarisation": {"along a": 1.86, "along b": 1.83, "along c": 1.83}, "birefringence_at_long_wavelengths": 0.026, "birefringence_at_589_nm": 0.026, "abbe_number": 36, "onset_of_direct_absorption_at_1_per_μm_eV": 5.43, "onset_above_band_gap_eV": 0.28, "onset_of_direct_absorption_at_10_per_μm_eV": 5.68, "direct_absorption_at_589_nm_per_μm": 0, "efficiency_of_an_ideal_solar_cell_0.5_μm_thick_by_direct_absorption_percent": 0.0}, "structure": {"cell": {"a": 6.128, "b": 13.4, "c": 12.166}, "sites": [["Be", "8j", 0.1448, 0.1775, 0], ["Mn", "4a", 0, 0, 0.25], ["Br", "8j", 0.2151, 0.8304, 0], ["Br", "16k", 0.2278, 0.394, 0.3524]], "relaxed_in": "r²SCAN+U+rVV10 (U = 1.7 eV on Mn)", "starting_structure": "a calculated one from the Alexandria database"}, "ground_state": {"method": "r²SCAN+U+rVV10", "program": "dft", "energy_above_hull_meV_per_atom": 52, "magnetic_order": "antiferromagnetic"}, "notes_on_the_results": {"notes": ["Every transition is moved up by 0.80 eV, which makes the least direct gap 5.24 eV, as in HSE06. The band gap in HSE06 is 5.16 eV, and without phonons nothing is absorbed between the two.", "The transition across r²SCAN+U+rVV10's least direct gap, at a point near k = (0.55, 0, 0), is forbidden or nearly so: its Kane energy 2|p|²/m is under 0.01 eV. The first transition at that point whose mean Kane energy is 1 eV or more lies 1.23 eV higher.", "Some polarisation reaches 1 per μm at 5.35 eV, and at 5.48 eV all of them do, a spread of 0.13 eV. By axis, it is first reached at 5.48 eV along a, 5.35 eV along b and 5.41 eV along c. In between, the strongest absorption falls back to 0.88 per μm, at 5.40 eV.", "Up to 12 eV, the mean ε₂, smoothed by 0.1 eV, has peaks of 2.0 at 6.4 eV and 5.9 at 9.1 eV."]}, "run_times": {"this_property": ["HSE06 single point with band energies (18 atoms, 12 k-points, bands at 5 k-points, spin-polarised): 35 s on 16 vCPUs (AMD EPYC).", "r²SCAN+U+rVV10 single point with independent-particle optics (18 atoms, 81 k-points, 160 bands, k·p interpolation between the k-points, spin-polarised): 1.9 min on 16 vCPUs (Intel Xeon).", "r²SCAN+U+rVV10 single point with independent-particle optics (18 atoms, 81 k-points, 1 k-point for the optics, 54 empty bands, spin-polarised): 2.0 min on 16 vCPUs (Intel Xeon).", "Together these used 72 vCPU-minutes."]}}